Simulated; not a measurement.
{"formula": "Mn3CoSi", "space_group": "P2_13", "property": "relaxed structure and formation energy", "method": {"name": "r²SCAN", "program": "dft", "known_error": "On magnetic metals in our tests, it missed measured formation enthalpies by 0.08 eV per atom and volumes by 2% on average. Its competing phases and elements may have used any of our builds. Put on one zero, their energies agreed within 0.13 meV per atom in nine of ten, but about one magnetic run in fifty ended in another state."}, "notes": ["A learned potential took the relaxation's first steps, and DFT finished it. No distortion of lower symmetry was looked for, except any that an order of spins or orbitals brings, so the crystal may be unstable against one.", "The hull is built from a list of measured and predicted phases of these elements, in the same method. Most of those were relaxed by a learned potential and then loosely by DFT, which in a few left the potential's cell as it was.", "In our tests the cohesive energies of 22 transition metals missed by 0.4 eV per atom on average, and a compound carries its elements' errors in proportion.", "The states at the Fermi level are averaged over about 0.1 eV.", "The formation energy is relative to antiferromagnetic δ-Mn (lower in r²SCAN than its usual form), ferromagnetic fcc Co (lower in r²SCAN than its usual form) and diamond Si.", "Our list of phases has no other structure of this formula, so none was compared.", "r²SCAN puts the magnetic metals Cr, Fe and Co too low in energy beside many of their compounds, so one that has been made can seem unstable, most of all where that element is among its competing phases. In our tests, the formation energies of CoSb, Co₂P, Zr₂Co, HfCo₂, FeGe, FeSi and Cr₃Si lay about 0.1 to 0.2 eV per atom above measured ones, but those of Pt's alloys with Cr or Fe (CrPt₃, FePt, FePt₃ and Fe₃Pt) lay about as far below.", "r²SCAN can give a metal moments that are too large, or that the real one lacks, and can choose the wrong order.", "r²SCAN's large moments on Mn made several metals' volumes over 5% too large in our tests."], "caution": "Some of these results are doubtful; see the notes after them.", "values": {"formation_energy_eV_per_atom": -0.285, "energy_above_hull_meV_per_atom": 42, "cohesive_energy_eV_per_atom": 4.1, "band_gap_eV": 0.0, "states_at_fermi_level_per_eV_per_atom": 0.5, "unenhanced_sommerfeld_coefficient_mJ_per_K2_per_mol_of_atoms": 1.18, "density_g_per_cm3": 6.76, "volume_Å3_per_atom": 12.38, "magnetic_order": "ferrimagnetic", "kind_of_order_is_decided_in_this_method": false, "net_moment_μB_per_formula_unit": 3.42, "dimensions_of_bonding": 3, "is_polar": false, "nearest_neighbours_Å": {"Co–Si": 2.34, "Mn–Si": 2.57}, "neighbours": {"Mn": "3 Si (1 at 2.57, 1 at 2.62 and 1 at 2.67 Å), 3 Co (1 at 2.58, 1 at 2.59 and 1 at 2.67 Å) and 6 Mn (2 at 2.61, 2 at 2.63 and 2 at 2.67 Å)", "Co": "3 Si at 2.34 Å and 9 Mn (3 at 2.58, 3 at 2.59 and 3 at 2.67 Å) [icosahedron]", "Si": "3 Co at 2.34 Å and 9 Mn (3 at 2.57, 3 at 2.62 and 3 at 2.67 Å) [icosahedron]"}, "shortest_distances_of_other_pairs_Å": {"Co–Co": 3.98, "Si–Si": 3.99}, "lowest_mixture_of_other_formulas": [{"formula": "Mn3Si", "space_group": "I4/mmm", "share_of_atoms": 0.533, "formation_energy_eV_per_atom": -0.283, "structure_is_from": "our own calculations"}, {"formula": "Co2MnSi", "space_group": "Fm-3m", "share_of_atoms": 0.267, "formation_energy_eV_per_atom": -0.49, "structure_is_from": "the Materials Project"}, {"formula": "Mn2Co", "space_group": "I4/mmm", "share_of_atoms": 0.2, "formation_energy_eV_per_atom": -0.227, "structure_is_from": "our own calculations"}], "energy_above_that_mixture_meV_per_atom": 42}, "structure": {"cell": {"a": 6.279}, "sites": [["Mn", "12b", 0.0448, 0.1231, 0.7976], ["Co", "4a", 0.1826, 0.1826, 0.1826], ["Si", "4a", 0.5656, 0.5656, 0.5656]], "relaxed_in": "r²SCAN", "before_relaxation": {"source": "a calculated one from the Alexandria database", "space_group": "P2_13", "cell": {"a": 6.05}, "sites": [["Mn", "12b", 0.0468, 0.1216, 0.8007], ["Co", "4a", 0.1887, 0.1887, 0.1887], ["Si", "4a", 0.5614, 0.5614, 0.5614]]}}, "notes_on_the_results": {"notes": ["The magnetic order is undecided, since the lowest states are too close to rank with confidence.", "A non-collinear magnetic order, of which none was calculated, is likely to be lower.", "In its magnetic order, a distortion strains the crystal by up to 1.3% and shifts atoms by up to 0.06 Å, which is averaged out in the structure that is given."]}, "run_times": {"relaxation_and_ground_state": ["The learned potential PET-OMat, first guess at the structure, which DFT may not use (20 atoms): 11 s on 4 vCPUs (Intel Xeon).", "r²SCAN single point, 21 runs (20 atoms, spin-polarised): from 26 s (54 k-points) to 4.4 min (250 k-points, light settings) on 4 vCPUs, summing to 43 min.", "r²SCAN single point, 4 runs (spin-polarised): from 5 s (20 atoms, 250 k-points, light settings) to 8 s (20 atoms, 432 k-points) on one H100 GPU, summing to 26 s.", "r²SCAN single point, 2 runs (20 atoms, spin-polarised): 72 s (250 k-points, light settings) and 1.8 min (432 k-points) on 16 vCPUs (AMD EPYC).", "r²SCAN relaxation (20 atoms, 250 k-points, spin-polarised, 9 steps): 2.3 min on 4 vCPUs (Intel Xeon 6975P-C).", "r²SCAN relaxation, 2 runs (20 atoms, 128 k-points, spin-polarised): 5 s (6 steps) and 8 s (7 steps) on one H100 GPU.", "r²SCAN relaxation, 4 runs (spin-polarised): from 92 s (20 atoms, 128 k-points, 8 steps) to 3.0 min (20 atoms, 128 k-points, 7 steps) on 16 vCPUs (AMD EPYC), summing to 7.9 min.", "r²SCAN single point, 47 runs (20 atoms, 250 k-points, spin-polarised, light settings): 3.1 min to 2.0 h each on 4 vCPUs, summing to 31 h.", "r²SCAN single point, 2 runs (20 atoms, 250 k-points, spin-polarised, light settings): 15 s each on one H100 GPU.", "r²SCAN single point (40 atoms, 128 k-points, spin-polarised, light settings): 7.6 min on 16 vCPUs (Intel Xeon).", "r²SCAN single point with band energies (20 atoms, 432 k-points, bands at 184 k-points, spin-polarised): 7 s on one H100 GPU.", "Together these used 133 vCPU-hours and 77 s of an H100."]}}